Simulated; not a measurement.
{"formula": "SrMoO4", "space_group": "I4_1/a", "property": "a calculation that gave no result", "of": {"calculation": "a search for hops in a learned potential", "settings": {"ion": "O", "by": "interstitial"}}, "method": {"name": "a search for hops in a learned potential, for the crystal as relaxed in r²SCAN", "program": "UPET 0.3.1, and the DFT code"}, "notes": ["The remaining notes are on the crystal's structure and ground state.", "In a wide-gap oxide of Ti, V, Nb, Ta, Mo or W, the gap in r²SCAN is typically 0 to 15% below the measured edge of absorption, by our tests."], "caution": "The crystal's structure or ground state is in some doubt; see the notes after the results.", "structure": {"origin_choice": 2, "cell": {"a": 5.411, "c": 11.984}, "sites": [["Sr", "4a", 0, 0.25, 0.125], ["Mo", "4b", 0, 0.25, 0.625], ["O", "16f", 0.1379, 0.0137, 0.7065]], "relaxed_in": "r²SCAN", "starting_structure": "a measured one from the Crystallography Open Database"}, "ground_state": {"method": "r²SCAN", "program": "dft", "energy_above_hull_meV_per_atom": 0, "magnetic_order": "none"}, "notes_on_the_results": {"notes": ["No barrier is given for interstitial O, since the search in the learned potential failed to reach the saddle of a hop that may decide the barrier, and a second search, in PET-OMat, gave no sound path either. So DFT had no sound path to calculate. The search ran in the learned potential PET-MAD, in a supercell of 96 atoms that repeats every 10.8 Å, with the crystal's lattice held. The interstitial and its saddles were then relaxed again in a cell of 192 atoms (14.2 Å), whose energies are given. The potential has no notion of charge. The interstitial can rest in several forms. Form A is at (0.37, 0.11, 0.01), with 1 Mo at 1.96 Å and 1 O at 1.49 Å. Form B, which is 0.84 eV higher, is at (0.25, 0.04, 0.49), with 1 O at 1.43 Å. Energies are counted from the interstitial's lowest form. The interstitial's lowest hops are one from form A to form B, in which 2 atoms move together, by 3.50 and 0.92 Å, with its saddle at 0.86 eV; one from form B to form B, in which 2 atoms move together, by 2.64 and 0.92 Å, at 0.88 eV; one from form A to form B, in which 2 atoms move together, by 0.92 and 0.87 Å, at 0.88 eV; one from form A to form B, in which 2 atoms move together, by 2.80 and 0.92 Å, at 0.89 eV in the smaller cell; one from form A to form B, in which 2 atoms move together, by 2.44 and 0.92 Å, at 1.25 eV in the smaller cell. A saddle that is given only for the smaller cell couldn't be followed into the larger. Of 37 candidate hops, 7 were followed to a saddle. As the potential relaxes them, without DFT, the hops that it followed to a saddle cross the crystal along c at 0.88 eV, which is at best an upper limit. That figure doesn't count as a value. Halfway along, and roughly relaxed by the potential in the smaller cell, 2 hops whose saddles weren't reached lie at 0.18 eV and 0.39 eV. The search broke down there, so that is no result. Their bands had their highest images at 12.61 eV and 15.17 eV when given up, which is no result either. The search was then repeated with PET-OMat as the potential. As the potential relaxes them, without DFT, the hops that it followed to a saddle cross the crystal along a, or along a like direction in a separate row at 0.78 eV, which is at best an upper limit. That figure doesn't count as a value. Halfway along, and roughly relaxed by the potential in the smaller cell, 2 hops whose saddles weren't reached lie at 0.04 eV (though its saddle is probably over 0.57) and 0.35 eV (though its saddle is probably over 0.65). The search broke down there, so that is no result. One of their bands had its highest image at 0.94 eV when given up, which is no result either. Every barrier, place, length and energy here, but the perfect crystal's, comes from structures that the learned potential relaxed and DFT didn't. Fixed settings of the search for hops, unless a run says otherwise: BFGS relaxes the defect's forms to 0.015 eV/Å or for 150 steps, whichever comes first. A band starts with 5 to 9 images between its ends, and has springs of 1 eV/Å² and the improved tangent. FIRE moves it to 0.3 eV/Å or for 25 steps, and then, with its top image climbing and looser limits for the others, to 0.04 eV/Å or for 80 steps. A band that passes a resting place is split there. A top image that hasn't settled is then moved on its own, by BFGS. A hop is given up if its ends relax to other places, if over 0.12 eV/Å is left on its top image, or if an atom jumps over 2.2 Å between images. In a larger cell BFGS relaxes each form and saddle to 0.01 eV/Å or for 110 steps, with a saddle kept from moving along its band. Any band still running 120 minutes into the search is stopped, and so is any relaxation at 180 minutes. Within one search, any second potential only recalculates the energies, with no atom moved, and its figures aren't given here.", "In hindsight, the atoms don't move in step in the hops whose moves are 3.50 and 0.92 Å; and 2.80 and 0.92 Å, though they're said to move together. At the top of each path, at least one of them has under a third of the fastest one's pace, for the length of its move.", "The remaining notes are on the crystal's structure and ground state.", "Learned potentials relaxed some other structures of this formula and put them higher, and DFT didn't calculate them, so one may still be lower."]}, "run_times": {"this_calculation": ["The learned potential PET-MAD, relaxations and nudged elastic bands for an interstitial's hops (97 atoms, at least 7 paths, minima and saddles relaxed again with 193 atoms): 2.0 h on 16 vCPUs (Intel Xeon).", "The learned potential PET-OMat, relaxations and nudged elastic bands for an interstitial's hops (97 atoms, at least 18 paths, minima and saddles relaxed again with 193 atoms): 2.0 h on 16 vCPUs (AMD EPYC).", "Together these used 64 vCPU-hours."]}}